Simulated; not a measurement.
{"formula": "AgGaSe2", "space_group": "I-42d", "property": "point defect", "of": {"defect": "interstitial Se"}, "method": {"name": "DD-RSH-CAM supercell at one k-point, with the atoms held where r²SCAN left them after a search in PBEsol, and corrected for its size", "program": "VASP 6.6.1, with our DFT code for the band gap and the permittivities, and pydefect 0.10.1 for the correction", "known_error": "This sort of defect wasn't checked systematically, but donors' levels deeper than 0.1 eV were 0.4 eV from measured ones on average, and anion vacancies' 0.2 eV."}, "notes": ["VASP then ran DD-RSH-CAM on four of the defect's structures and on the perfect cell, with the atoms held. Those are the states that were stable in r²SCAN or might become so, and the hybrid hasn't tested any other charge. The valence-band top is the perfect cell's highest level, moved by r²SCAN's step from its k-point to the true top, and the gap of 1.9 eV is DD-RSH-CAM's by our DFT code. DD-RSH-CAM's share of exact exchange falls from 100% at short range to 13% at long range, which is the inverse of the crystal's electronic permittivity, and is half way between at 0.4 Å.", "Each charge's spin was chosen in PBEsol, at a k-point that splits degenerate levels, so a higher one may be the true one. Only its likeliest places were calculated, so a lower one may have been missed. Only the nearest neighbours are listed, so longer bonds may be left out.", "The remaining notes are on the crystal's structure and ground state.", "r²SCAN puts Cu's and Ag's filled d levels too high, so such a compound's gap is typically 0.6 to 1.1 eV too narrow, and can close."], "caution": "Some of these results are doubtful; see the notes after them.", "structure": {"cell": {"a": 6.016, "c": 10.995}, "sites": [["Ag", "4a", 0, 0, 0], ["Ga", "4b", 0, 0, 0.5], ["Se", "8d", 0.2823, 0.25, 0.125]], "relaxed_in": "r²SCAN", "starting_structure": "a measured one from the Crystallography Open Database"}, "values": {"host_band_gap_eV": 1.86, "stable_charges": [1, 0], "transition_levels": [{"charges": "+1/0", "above_valence_band_eV": 0.47, "below_conduction_band_eV": 1.39}]}, "ground_state": {"method": "r²SCAN", "program": "our DFT code", "energy_above_hull_meV_per_atom": 0, "magnetic_order": "none"}, "notes_on_the_results": {"notes": ["Charges from +2 to −2 were calculated, in a supercell of 48 atoms whose images lie 11.0 Å apart. There, at one mean-value k-point, away from Γ, VASP relaxed 16 defect structures with PBEsol, and then, with r²SCAN, the best at each charge that the defect held. A relaxation stops, often at its first step in the second functional, once it is predicted to gain under 4 meV more in the first or 8 meV in the second, and that gain is counted. One that runs out of steps may have up to 50 meV left. The size correction (after Kumagai and Oba) uses a static permittivity of 10.6.", "As the Fermi level rises through the gap, the defect's charge goes from +1 to 0. (+1/0) lies 0.47 eV above the valence-band top and 1.39 eV below the conduction-band bottom. No negative state was found to be stable in the gap.", "Counting from the valence-band top, the study from r²SCAN's energies, in HSE06's gap of 1.4 eV, has (+1/0) at 0.36 eV. That puts (+1/0) 1.04 eV below HSE06's conduction-band bottom.", "At a charge of 0, it has 1 Se at 2.32 Å, 1 Ga at 2.35 Å and 1 Ag at 2.72 Å, and one Se atom has moved 1.3 Å away from it. At a charge of +1, with one unpaired electron and 57% of the atoms' spin on two Se, it has 1 Se at 2.28 Å, 1 Ga at 2.43 Å and 1 Ag at 2.67 Å, and one Se atom has moved 1.2 Å away from it.", "At a charge of +2, DD-RSH-CAM leaves a force of 0.7 eV/Å, net of any in the perfect cell, on an atom of a localised state that misses being stable by 0.22 eV, so that state might gain up to some tenths of an eV by relaxing."]}, "run_times": {"this_property": ["Our DFT code, r²SCAN DFPT permittivity and Born charges with their ground state (8 atoms, 5×5×5 k-mesh, 5×5×5 k-mesh for the density and further k-points of its own for the field's response): 75 s on 4 vCPUs (Intel Xeon 6975P-C).", "Our DFT code, RPA@r²SCAN dielectric matrix at one q-point with its ground state (8 atoms, 4 k-points, 830 empty bands, 150 eV screening cutoff): 22 s on 16 vCPUs (AMD EPYC).", "Our DFT code, DD-RSH-CAM single point (8 atoms, 75 k-points): 48 s on 16 vCPUs (AMD EPYC).", "Our DFT code, DD-RSH-CAM's screened stand-in single point with band energies (8 atoms, 75 k-points, bands at 2 k-points): 63 s on 16 vCPUs (Intel Xeon).", "Our DFT code, r²SCAN single point (8 atoms, 75 k-points): 5 s on 4 vCPUs (Intel Xeon 6975P-C).", "Our DFT code, HSE06 single point with band energies (8 atoms, 75 k-points, bands at 2 k-points): 47 s on 16 vCPUs (AMD EPYC).", "Our DFT code, r²SCAN single point with band energies (8 atoms, 5×5×5 k-mesh, bands at 4 k-points): 12 s on 4 vCPUs (AMD EPYC).", "Our DFT code, r²SCAN DFPT Γ-point phonons, permittivity and Born charges with their ground state (8 atoms, 5×5×5 k-mesh, 5×5×5 k-mesh for the density and further k-points of its own for the field's response): 45 s on 16 vCPUs (AMD EPYC).", "pydefect, finite-size charge corrections, 18 runs: 2 to 3 s each on 4 vCPUs (AMD EPYC), summing to 39 s.", "Its runs, timed or not, include those on the perfect crystal, and the semilocal search for the defect's structures."]}}